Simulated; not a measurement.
{"formula": "NbFe3", "space_group": "Fm-3m", "property": "magnetocrystalline anisotropy and orbital moments", "method": {"name": "r²SCAN with spin–orbit coupling, by second variation with a local stand-in for r²SCAN's exchange–correlation kernel in the spins' response", "program": "dft", "known_error": "We haven't tested its orbital moments against measurements."}, "notes": ["Orbital moments are means over a site's atoms, within atomic spheres, in second variation, and positive where parallel to the atom's spin.", "The finest k-mesh has 729 points, with 42 empty bands and a smearing of 0.1 eV.", "An element's sites are numbered as they come in the structure.", "The remaining notes are on the crystal's structure and ground state.", "r²SCAN puts the magnetic metals Cr, Fe and Co too low in energy beside many of their compounds, so one that has been made can seem unstable, most of all where that element is among its competing phases.", "r²SCAN can give a metal moments that are too large, or that the real one lacks, and can choose the wrong order."], "values": {"anisotropy_constant_MJ_per_m3": null, "spin_magnetisation_T": 1.31, "orbital_moments_μB": {"spins along a": {"Nb": -0.013, "Fe1": 0.051, "Fe2": 0.044}}}, "structure": {"cell": {"a": 5.936}, "sites": [["Nb", "4a", 0, 0, 0], ["Fe", "4b", 0.5, 0.5, 0.5], ["Fe", "8c", 0.25, 0.25, 0.25]], "relaxed_in": "r²SCAN", "starting_structure": "a calculated one from the Open Quantum Materials Database"}, "ground_state": {"method": "r²SCAN", "program": "dft", "energy_above_hull_meV_per_atom": 53, "magnetic_order": "ferrimagnetic"}, "notes_on_the_results": {"notes": ["Spin–orbit coupling is added to the collinear state by second variation. In r²SCAN the spin moments within atomic spheres are Nb −0.66, Fe1 2.84, Fe2 2.23 μB.", "The crystal and its order are cubic, so to second order in the coupling no direction is favoured. The fourth-order constant that is left isn't calculated. In a metal it is usually some hundredths of a MJ/m³, but can be much more where an atom has a large orbital moment."]}, "run_times": {"this_property": ["r²SCAN single point with force-theorem magnetic anisotropy (4 atoms, 9×9×9 k-mesh, spin-polarised): 24 s on 4 vCPUs (Intel Xeon)."]}}